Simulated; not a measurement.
{"formula": "Rb5SbO4Cl2", "space_group": "Amm2", "property": "spin–orbit splittings at the band edges", "method": {"name": "r²SCAN with spin–orbit coupling", "program": "dft", "known_error": "In our tests on 11 semiconductors with no atom heavier than tellurium, r²SCAN's split-off energies were typically 5% under the measured ones (in Carrier and Wei, arXiv:cond-mat/0403409), while its gaps are usually too narrow, and its spin splittings have had only one test against measurement (Sakano et al., arXiv:1205.3005)."}, "notes": ["The bands, and so the gap, were made self-consistent with spin–orbit coupling, with no atom moved.", "Coordinates of k are in the reciprocal axes of the conventional cell.", "The remaining notes are on the crystal's structure and ground state.", "The gap in r²SCAN+rVV10 is typically 20 to 30% too narrow, by our tests."], "values": {"r²SCAN_gap_without_the_coupling_eV": 3.6, "r²SCAN_gap_with_the_coupling_eV": 3.61, "valence_top_at": "near k = (0, 0.08, 0.25)", "conduction_bottom_at": "Γ", "valence_spin_splitting_meV": 0, "conduction_spin_splitting_meV": 0, "conduction_spin_splitting_coefficient_α_eV_Å": "under 0.05"}, "structure": {"cell": {"a": 8.717, "b": 10.41, "c": 6.778}, "sites": [["Rb", "2a", 0, 0, 0], ["Rb", "8f", 0.2922, 0.1786, 0.3806], ["Sb", "2b", 0.5, 0, 0.887], ["O", "4c", 0.326, 0, 0.0539], ["O", "4e", 0.5, 0.1453, 0.7187], ["Cl", "4d", 0, 0.1955, 0.6488]], "relaxed_in": "r²SCAN+rVV10", "starting_structure": "a calculated one from the Alexandria database"}, "ground_state": {"method": "r²SCAN+rVV10", "program": "dft", "energy_above_hull_meV_per_atom": 48, "magnetic_order": "none"}, "notes_on_the_results": {"notes": ["Without the coupling, neither edge is a threefold level that lies clear of the other bands, so no split-off energy is given.", "Spins at the valence edge: the band's two branches lie within 1 meV of each other. The edge is a valley away from the k-points at which time reversal makes them meet, so it has no linear coefficient.", "Spins at the conduction edge: the band's two branches lie within 1 meV of each other. Near Γ they have no splitting that is linear in k, or one with a coefficient under 0.05 eV Å. The fit gives about 0.007, which is too small to be resolved here."]}, "run_times": {"this_property": ["r²SCAN single point, 2 runs (12 atoms): 14 s (32 k-points) and 35 s (144 k-points) on 4 vCPUs (Intel Xeon).", "r²SCAN single point with band energies, 2 runs (12 atoms, 32 k-points): 24 s (bands at 16 k-points) and 48 s (bands at 57 k-points) on 4 vCPUs (Intel Xeon).", "r²SCAN+SOC single point with band energies (12 atoms, 32 k-points, with a search for the band edges over many further k-points): 44 s on 16 vCPUs (Intel Xeon).", "Together these used 20 vCPU-minutes."]}}